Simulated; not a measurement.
{"formula": "K2Tl2Se2S", "space_group": "C2/m", "property": "band gap", "method": {"name": "HSE06, without phonons or spin–orbit coupling, but for the values that name the coupling", "program": "dft", "known_error": "In our tests on 27 semiconductors to which it gave under 1 eV, HSE06 missed the measured gap by 0.2 eV on average."}, "notes": ["HSE06's band edges were sought on its k-mesh, at points where the ground state's bands lie at or near their edges, and where its own levels pointed to a narrower gap. So a place that symmetry doesn't fix is usually taken from those bands, and is only rough.", "The change that spin–orbit coupling makes to the gap is from HSE06 made self-consistent with it.", "Coordinates of k are in the reciprocal axes of the conventional cell."], "structure": {"cell": {"a": 14.758, "b": 4.249, "c": 8.162, "beta": 119.08}, "sites": [["K", "4i", 0.4667, 0, 0.2483], ["Tl", "4i", 0.1957, 0, 0.2714], ["Se", "4i", 0.1563, 0, 0.5996], ["S", "2a", 0, 0, 0]], "relaxed_in": "r²SCAN+rVV10", "starting_structure": "a calculated one from the Alexandria database"}, "values": {"band_gap_eV": 0.44, "gap_type": "indirect", "valence_top_at": "near k = (0.17, 0.17, 0.33)", "conduction_bottom_at": "near k = (0.4, 0, 0.05)", "least_direct_gap_eV": 0.59, "least_direct_gap_at": "near k = (0.3, 0, 0.17)", "band_gap_with_spin_orbit_eV": 0.43, "least_direct_gap_with_spin_orbit_eV": 0.57}, "ground_state": {"method": "r²SCAN+rVV10", "program": "dft", "energy_above_hull_meV_per_atom": 63, "band_gap_eV": 0.28, "band_gap_with_spin_orbit_eV": 0.27, "magnetic_order": "none"}, "notes_on_the_results": {"notes": ["The coupling changes the ground state's gap by at most a third, and on average narrows its direct gaps by under a third of the least one, so the bands are taken not to be inverted by it."]}, "run_times": {"this_property": ["HSE06 single point with band energies, 8 runs (7 atoms): from 7 s (45 k-points, bands at 9 k-points) to 29 s (80 k-points, bands at 9 k-points) on 16 vCPUs, summing to 1.9 min.", "HSE06+SOC single point with band energies, 3 runs (7 atoms, 45 k-points): from 55 s (bands at 5 k-points) to 3.0 min (bands at 11 k-points) on 16 vCPUs, summing to 6.6 min.", "Together these used 2.3 vCPU-hours."]}}